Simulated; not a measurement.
{"formula": "YMnCoGe2", "space_group": "I-4m2", "property": "magnetic moments under pressure", "method": {"name": "r²SCAN, from cells of slightly less and more volume with the shape and atoms relaxed, at 0 K", "program": "dft", "known_error": "In our tests of r²SCAN on three strongly magnetic metals, the net moment's fall with pressure was within 12% of the measured one in two of them, but three times too small in YFe₂, and in 29 crystals whose d ln m/d ln V was 1 or more, another meta-GGA found no magnetic order in half, and typically differed by a factor of two in the rest."}, "notes": ["The remaining notes are on the crystal's structure and ground state.", "r²SCAN puts the magnetic metals Cr, Fe and Co too low in energy beside many of their compounds, so one that has been made can seem unstable, most of all where that element is among its competing phases.", "r²SCAN can give a metal moments that are too large, or that the real one lacks, and can choose the wrong order."], "structure": {"cell": {"a": 3.995, "c": 10.511}, "sites": [["Y", "2a", 0, 0, 0], ["Mn", "2c", 0, 0.5, 0.25], ["Co", "2d", 0, 0.5, 0.75], ["Ge", "4e", 0, 0, 0.3799]], "relaxed_in": "r²SCAN", "starting_structure": "a calculated one from the Alexandria database"}, "values": {"log_moment_slope_with_log_volume": 1.47, "hydrostatic_bulk_modulus_GPa": 99.6}, "ground_state": {"method": "r²SCAN", "program": "dft", "energy_above_hull_meV_per_atom": 12, "magnetic_order": "antiferromagnetic"}, "notes_on_the_results": {"notes": ["With 2% less and more volume (steps of 0.02 in ln V), and the shape and atoms relaxed, in the same magnetic order, the pressure changes by +2.08 and −1.91 GPa, which is a bulk modulus of 99.6 GPa. Each 1% of volume changes a by 0.37% and c by 0.27%.", "The integral of the spin density's size, which is 1.04 μB per atom, changes by −3.03% when squeezed and by +2.85% when stretched, so d ln m/d ln V is 1.47."]}, "run_times": {"this_property": ["r²SCAN relaxation in a fixed cell, 5 runs (10 atoms, 588 k-points, spin-polarised): from 27 s (1 step) to 2.3 min (3 steps) on 16 vCPUs (Intel Xeon), summing to 4.6 min."]}}